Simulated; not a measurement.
{"material": "amorphous SiO₂/largely crystalline HfO₂ with an oxide layer of 50% Dy and 50% La, at 3.6×10¹⁴ cations/cm²", "family": "thinner and thicker dipole layers between amorphous silica and largely crystalline hafnia", "design": {"dopant": "La", "codopant": "Dy", "share": 50, "cations": 4}, "added_cations_1e14_per_cm2": {"Dy": 1.81, "La": 1.81}, "method": "Learned potentials made this structure. NEP89 quenched the two films, and PET-MAD relaxed them, and then, with every mass set to 25 u, melted the middle of the stack at 5000 K, held it at 3200 K for 4.5 ps, cooled it to 1400 K in 9 ps and then to 100 K, and relaxed it. r²SCAN in our DFT code at 500 eV (PAW, Γ point, dipole correction) then relaxed it for up to 12 steps, towards 0.12 eV/Å. Atoms tagged 0 stayed where the potentials put them, and those tagged 2 moved as one body. The undoped stacks' and crystalline oxides' values were calculated beforehand in our DFT code, with the same PAW files. A threshold shift is the vacuum step of a blank, which is the same stack with a layer of HfO₂, less this stack's. The learned potential is poor for open 4f shells, so it melted Y in place of Dy, and only the DFT relaxation tells the two apart. There Dy is trivalent, with its 4f electrons held in the core, so their levels are left out of the gap. The blank's layer has as many cations as this one. What HSE06 adds to the blank is taken from a blank with eight. No cell was tested for whether bonds still join the silica to the hafnia.", "check_against_measurements": "At this dose the method failed its check. With La, Al and Y, mean shifts from the blank were 0.165 V off, where predicting no shift gives 0.166, though the three came out in the measured order. From the stack with no layer, which wasn't the check's zero, they were 0.05 V off. The measured values were interpolated or scaled from other doses, and the other elements and quantities are unchecked at this one. Measured with Dy alone, in other stacks: about −0.25 V from a 1 nm cap, of which an unknown share reached the interface (Van Elshocht et al., Journal of Vacuum Science and Technology B 27, 209, 2009). Measured with La alone, in other stacks: −55 mV for each 10¹⁴/cm² (Suarez-Segovia et al., IEEE Electron Device Letters), and −0.35 V from a cap of unknown dose (Sato et al., VLSI Symposium 2008).", "limits": "There is no silicon channel, gate metal or fixed charge, and the layer was put at the interface by hand. The potentials have no explicit long-range electrostatics. PET-MAD's energies favour large dipoles more than r²SCAN's do, so it probably exaggerates differences between layers. The slab's free faces can set its gap. The melt's height is fixed by an assumed volume for each oxide, which the added thickness mostly repeats.", "note": "This is one small glass. Its step scatters from glass to glass by 0.6 to 1.2 V, depending on the layer, so only the mean of many is a prediction. A state's shares are as our DFT code divides it among the atoms, and another division would give other shares.", "caution": "Some of these results are doubtful; see the notes after them.", "zero_of_the_shifts": "The blank only adds HfO₂ to HfO₂, which should shift nothing, yet its vacuum step lies 0.21 ± 0.05 V from that of the stack with no layer, for an unknown cause. So the zero of these shifts is unsure by about that much, and those from the blank were mostly more negative than the measured ones.", "threshold_shift_of_all_cells_V": {"mean": -0.312, "standard_error": 0.072, "cells": 128, "mean_from_the_stack_with_no_layer": -0.099}, "r2SCAN": {"vacuum_step_hafnia_less_silica_eV": -1.437, "slab_gap_eV": 4.05, "highest_filled_state_shares": {"O": 0.96, "Si": 0.0, "Hf": 0.04, "Dy": 0.0, "La": 0.0}, "lowest_empty_state_shares": {"O": 0.47, "Si": 0.0, "Hf": 0.52, "Dy": 0.0, "La": 0.0}, "threshold_shift_V": -0.382, "largest_force_left_eV_per_angstrom": 0.914, "dopants": {"Dy": {"effective_coordination_number": 4.54, "oxygen_bond_angstrom": 2.19, "share_of_its_oxygens_on_Si": 0.62, "share_of_its_oxygens_on_Hf": 0.5}, "La": {"effective_coordination_number": 6.34, "oxygen_bond_angstrom": 2.45, "share_of_its_oxygens_on_Si": 0.64, "share_of_its_oxygens_on_Hf": 0.64}}, "Si_O_Si_bridges": 41, "oxygens_on_one_Si": 14, "O_O_bonds": 0}, "structure_from_the_learned_potentials": {"cell_angstrom": [10.5, 10.5, 28.0], "elements": "O O O Si O O Si Si O O O O O O Si O O Si Si O O O Si O O Si Si Si Si O O O Si Si O O O O O O O O O Si O Si O O O O O O Si Si Si O Si O Si O Si O O Si O Si Si O O O O O O O Hf Hf O O O Hf O O O Hf O Hf Hf O O O O Hf O Hf O O Hf O Hf O Hf O O Hf O Hf O O O O O O Hf O O O O Hf Hf Hf O O O O O Hf O Hf O O O Hf Hf Hf O O Hf O Hf O O O O O O O O Dy O O Dy La La O", "tags": "0101010001001100011110011111000000101000011100110011001110000000111100112121111221111222211111112111122221221222211122112221111212112112212211211111111111", "positions_angstrom": [[1.491, 1.993, 8.769], [3.033, 3.588, 10.619], [9.067, 2.102, 5.263], [9.591, 9.186, 15.37], [9.126, 8.83, 7.421], [2.924, 7.784, 13.436], [10.117, 4.784, 8.145], [3.852, 3.66, 6.432], [1.049, 8.034, 7.488], [4.816, 9.286, 9.925], [8.272, 7.332, 5.421], [5.706, 0.946, 7.99], [7.324, 2.206, 9.633], [0.083, 10.199, 9.021], [5.2, 6.271, 7.047], [8.322, 10.027, 5.226], [3.523, 3.583, 7.992], [1.092, 0.718, 9.768], [3.371, 3.944, 12.22], [2.947, 5.507, 12.355], [8.593, 8.646, 11.558], [2.605, 4.09, 5.52], [10.39, 8.672, 8.424], [2.318, 10.168, 10.165], [9.147, 6.252, 11.645], [7.695, 2.231, 11.2], [7.78, 10.019, 11.317], [9.576, 4.746, 11.238], [1.323, 4.971, 5.894], [8.034, 4.657, 5.617], [4.728, 7.453, 6.041], [4.507, 6.543, 8.494], [7.152, 0.854, 8.741], [3.943, 8.838, 6.337], [3.301, 7.446, 10.625], [4.949, 4.838, 6.342], [9.952, 4.692, 9.692], [9.481, 3.463, 7.441], [6.614, 1.457, 5.544], [8.233, 0.871, 7.522], [0.058, 4.29, 5.155], [7.323, 10.103, 9.751], [4.837, 3.838, 12.855], [4.038, 7.98, 9.245], [1.112, 4.947, 7.523], [1.286, 8.006, 5.875], [0.736, 1.26, 11.284], [3.984, 1.47, 9.621], [4.82, 10.1, 5.91], [6.773, 6.34, 7.308], [8.28, 3.744, 11.528], [10.189, 7.691, 9.683], [9.26, 3.594, 5.824], [5.319, 1.043, 6.4], [2.991, 2.716, 9.256], [8.91, 10.49, 14.701], [3.921, 0.062, 10.41], [9.29, 6.03, 7.506], [9.034, 8.709, 5.796], [0.013, 8.662, 5.147], [8.076, 6.075, 6.424], [2.578, 8.879, 5.486], [1.52, 6.485, 5.398], [8.101, 0.973, 5.899], [6.671, 9.767, 12.45], [3.681, 6.937, 12.19], [9.876, 7.68, 11.272], [0.554, 8.142, 12.201], [3.565, 8.89, 7.916], [4.25, 2.17, 6.004], [4.019, 0.22, 12.003], [8.647, 0.913, 11.5], [6.853, 5.384, 22.147], [6.542, 2.044, 12.266], [4.141, 5.621, 22.247], [7.018, 8.337, 17.051], [2.439, 2.967, 13.128], [0.351, 1.773, 20.103], [0.772, 1.17, 14.446], [4.258, 1.718, 22.286], [8.165, 0.269, 22.289], [4.719, 4.408, 17.432], [7.35, 4.109, 19.057], [9.317, 0.075, 18.549], [6.344, 8.771, 15.28], [6.922, 7.311, 21.46], [1.359, 3.577, 20.677], [5.219, 7.334, 22.679], [10.439, 3.501, 22.266], [6.634, 9.923, 18.289], [2.636, 7.102, 19.302], [8.9, 1.854, 15.422], [0.552, 5.639, 14.452], [1.708, 7.033, 14.995], [9.71, 1.375, 17.188], [5.227, 7.651, 17.903], [9.515, 9.091, 22.082], [2.508, 4.028, 19.036], [1.282, 7.984, 18.001], [0.69, 9.916, 18.74], [4.006, 6.082, 18.196], [7.982, 8.069, 22.853], [8.268, 6.194, 20.315], [9.131, 5.121, 21.84], [5.648, 1.968, 20.853], [1.985, 0.44, 15.934], [2.672, 2.128, 21.204], [4.851, 5.408, 20.432], [0.265, 7.098, 16.515], [2.287, 5.034, 21.683], [2.936, 0.01, 22.446], [8.44, 9.025, 20.371], [6.343, 3.89, 20.698], [5.258, 6.986, 12.468], [3.346, 9.653, 20.112], [6.97, 2.192, 15.133], [10.214, 6.781, 22.326], [4.13, 8.948, 21.916], [9.32, 5.844, 15.475], [3.629, 2.864, 17.921], [4.588, 3.668, 22.761], [5.449, 0.029, 22.406], [7.976, 3.308, 21.745], [0.776, 9.16, 15.247], [0.073, 7.021, 19.163], [8.888, 5.306, 18.56], [7.657, 5.678, 14.328], [9.342, 1.813, 21.623], [9.369, 3.099, 13.993], [0.163, 0.363, 22.233], [2.868, 9.486, 17.28], [0.558, 2.532, 12.921], [6.785, 0.128, 20.78], [4.481, 9.67, 18.475], [2.798, 6.664, 16.663], [2.834, 7.361, 22.142], [1.644, 0.232, 20.713], [8.997, 7.866, 14.68], [1.251, 6.838, 20.935], [5.756, 8.782, 20.513], [8.286, 1.229, 19.89], [10.274, 4.754, 20.119], [0.793, 8.807, 21.049], [4.418, 1.139, 18.477], [2.471, 2.218, 16.549], [9.011, 9.231, 16.956], [0.354, 4.241, 11.983], [7.043, 7.698, 13.435], [8.064, 6.63, 17.23], [9.369, 4.375, 16.819], [6.814, 3.826, 13.611], [1.895, 9.9, 12.767], [5.484, 0.575, 13.891], [3.333, 0.043, 14.666]]}, "structure_after_r2SCAN": {"cell_angstrom": [10.5, 10.5, 28.0], "elements": "O O O Si O O Si Si O O O O O O Si O O Si Si O O O Si O O Si Si Si Si O O O Si Si O O O O O O O O O Si O Si O O O O O O Si Si Si O Si O Si O Si O O Si O Si Si O O O O O O O Hf Hf O O O Hf O O O Hf O Hf Hf O O O O Hf O Hf O O Hf O Hf O Hf O O Hf O Hf O O O O O O Hf O O O O Hf Hf Hf O O O O O Hf O Hf O O O Hf Hf Hf O O Hf O Hf O O O O O O O O Dy O O Dy La La O", "tags": "0101010001001100011110011111000000101000011100110011001110000000111100112121111221111222211111112111122221221222211122112221111212112112212211211111111111", "positions_angstrom": [[1.491, 1.993, 8.769], [2.737, 3.676, 10.547], [9.067, 2.102, 5.263], [9.175, 9.17, 15.093], [9.126, 8.83, 7.421], [2.95, 7.813, 13.286], [10.117, 4.784, 8.145], [3.852, 3.66, 6.432], [1.049, 8.034, 7.488], [4.828, 9.258, 9.903], [8.272, 7.332, 5.421], [5.706, 0.946, 7.99], [7.206, 2.232, 9.598], [0.095, 10.211, 8.898], [5.2, 6.271, 7.047], [8.322, 10.027, 5.226], [3.523, 3.583, 7.992], [1.092, 0.685, 9.679], [2.849, 3.967, 12.17], [2.477, 5.587, 12.362], [9.062, 9.046, 11.542], [2.605, 4.09, 5.52], [10.39, 8.672, 8.424], [2.354, 10.173, 10.047], [8.868, 6.39, 11.554], [7.392, 2.385, 11.193], [7.942, 10.161, 11.329], [9.182, 4.814, 11.15], [1.323, 4.971, 5.894], [8.034, 4.657, 5.617], [4.728, 7.453, 6.041], [4.507, 6.543, 8.494], [7.152, 0.854, 8.741], [3.943, 8.838, 6.337], [3.13, 7.451, 10.511], [4.949, 4.838, 6.342], [9.706, 4.836, 9.643], [9.481, 3.463, 7.441], [6.614, 1.457, 5.544], [8.233, 0.871, 7.522], [0.058, 4.29, 5.155], [7.459, 10.158, 9.77], [4.293, 3.846, 12.8], [4.01, 7.971, 9.215], [1.112, 4.947, 7.523], [1.286, 8.006, 5.875], [0.621, 1.087, 11.168], [3.983, 1.55, 9.694], [4.82, 10.1, 5.91], [6.773, 6.34, 7.308], [7.782, 3.971, 11.414], [10.308, 7.733, 9.745], [9.26, 3.594, 5.824], [5.319, 1.043, 6.4], [2.94, 2.739, 9.244], [8.457, 10.562, 14.64], [3.942, 0.068, 10.364], [9.29, 6.03, 7.506], [9.034, 8.709, 5.796], [0.013, 8.662, 5.147], [8.076, 6.075, 6.424], [2.578, 8.879, 5.486], [1.52, 6.485, 5.398], [8.101, 0.973, 5.899], [6.761, 9.669, 12.285], [3.493, 6.878, 12.043], [9.898, 7.68, 11.32], [0.546, 7.757, 12.398], [3.565, 8.89, 7.916], [4.25, 2.17, 6.004], [4.018, 0.141, 11.96], [8.524, 1.209, 11.597], [6.446, 5.113, 21.643], [6.217, 2.068, 12.201], [3.734, 5.35, 21.743], [6.652, 8.082, 16.666], [1.892, 3.009, 13.02], [-0.077, 1.496, 19.608], [0.598, 0.832, 14.053], [3.851, 1.447, 21.782], [7.758, -0.002, 21.785], [4.244, 4.192, 16.764], [6.944, 3.858, 18.558], [9.024, -0.204, 18.212], [6.021, 8.544, 14.887], [6.516, 7.04, 20.956], [0.952, 3.306, 20.174], [4.813, 7.063, 22.176], [10.032, 3.23, 21.762], [6.184, 9.692, 17.831], [2.224, 6.864, 18.741], [8.386, 2.031, 15.466], [0.076, 5.293, 13.924], [1.263, 6.741, 14.269], [9.408, 1.139, 16.932], [4.853, 7.374, 17.4], [9.109, 8.82, 21.578], [2.151, 3.834, 18.591], [0.876, 7.724, 17.373], [0.428, 9.695, 18.28], [3.526, 5.857, 17.572], [7.575, 7.798, 22.349], [7.861, 5.923, 19.812], [8.724, 4.85, 21.336], [5.241, 1.697, 20.349], [1.622, 0.244, 15.74], [2.265, 1.856, 20.7], [4.444, 5.137, 19.928], [-0.086, 6.7, 15.941], [1.88, 4.762, 21.18], [2.529, -0.261, 21.942], [8.033, 8.754, 19.867], [5.936, 3.618, 20.194], [5.071, 6.65, 12.153], [2.976, 9.451, 19.633], [6.443, 2.159, 15.099], [9.808, 6.51, 21.822], [3.724, 8.677, 21.412], [8.963, 5.587, 15.035], [3.183, 2.675, 17.393], [4.182, 3.397, 22.257], [5.042, -0.242, 21.902], [7.569, 3.037, 21.241], [0.346, 9.067, 15.211], [-0.316, 6.76, 18.613], [8.504, 5.069, 18.102], [7.292, 5.582, 13.956], [8.936, 1.542, 21.119], [8.939, 2.927, 13.837], [-0.244, 0.092, 21.73], [2.5, 9.112, 16.837], [0.08, 2.294, 12.766], [6.378, -0.143, 20.276], [4.06, 9.387, 17.978], [2.385, 6.447, 16.038], [2.427, 7.09, 21.638], [1.238, -0.04, 20.209], [8.684, 7.827, 14.327], [0.844, 6.568, 20.431], [5.349, 8.511, 20.009], [7.86, 0.982, 19.42], [9.876, 4.488, 19.614], [0.386, 8.536, 20.545], [3.917, 0.862, 17.757], [1.772, 2.117, 16.273], [8.622, 8.977, 16.683], [-0.156, 3.998, 11.803], [6.821, 7.524, 13.058], [7.713, 6.37, 16.781], [8.828, 3.987, 16.332], [6.173, 3.778, 13.586], [1.89, 9.867, 12.625], [5.414, 0.298, 13.895], [3.157, 0.07, 14.585]]}, "notes_on_the_results": {"known_limit": "Where our DFT code holds a lanthanide's 4f shell in the core, it uses pslibrary's PAW files with an added f projector. That projector was set by agreement with VASP, so a repeat in VASP isn't wholly independent. "}, "run_times": ["melt and quench of 2 cells with the learned potential PET-MAD, 64 runs (154 atoms): 1,974 to 5,751 s each on 4 vCPUs (AMD EPYC, Intel Xeon).", "r²SCAN relaxation in our DFT code, 128 runs (154 atoms): 101 to 719 s each on 16 vCPUs (AMD EPYC, Intel Xeon).", "HSE06 single point in our DFT code, 4 runs (154 atoms): 476 to 935 s each on 16 vCPUs (AMD EPYC, Intel Xeon)."]}